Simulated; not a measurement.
{"formula": "Sr2PdMoO6", "space_group": "C2/m", "property": "relaxed structure and formation energy", "method": {"name": "r²SCAN", "program": "dft", "known_error": "On oxides and halides in our tests, it missed measured formation enthalpies by 0.07 eV per atom and volumes by 1% on average. Its competing phases and elements may have used any of our builds. Put on one zero, their energies agreed within 0.13 meV per atom in nine of ten, but about one magnetic run in fifty ended in another state."}, "notes": ["A learned potential took the relaxation's first steps, and DFT finished it. No distortion of lower symmetry was looked for, except any that an order of spins or orbitals brings, so the crystal may be unstable against one.", "The hull is built from a list of measured and predicted phases of these elements, in the same method. Most of those were relaxed by a learned potential and then loosely by DFT, which in a few left the potential's cell as it was.", "In our tests the cohesive energies of 22 transition metals missed by 0.4 eV per atom on average, and a compound carries its elements' errors in proportion.", "A label such as O1 counts that element's sites, in the structure's order.", "Our list of phases has no other structure of this formula, so none was compared.", "In our tests on compounds of Rh, Ir, Pd, Pt or Au with oxygen or a halogen, the gap in r²SCAN was typically 30 to 50% narrower than HSE06's, which may itself be too wide."], "values": {"formation_energy_eV_per_atom": -2.317, "energy_above_hull_meV_per_atom": 103, "cohesive_energy_eV_per_atom": 5.35, "band_gap_eV": 1.19, "gap_is_direct": false, "least_direct_gap_eV": 1.42, "density_g_per_cm3": 5.79, "volume_Å3_per_atom": 13.58, "magnetic_order": "none", "dimensions_of_bonding": 3, "is_polar": false, "nearest_neighbours_Å": {"Mo–O": 1.87, "Pd–O": 2.01, "Sr–O": 2.44}, "neighbours": {"Sr": "7 O at 2.44 to 2.81 Å [1 more O at 3.02 Å]", "Pd": "4 O at 2.01 Å [PdO₄ square, angles 85 to 95°]", "Mo": "6 O (2 at 1.87 and 4 at 1.95 Å) [MoO₆ octahedron, angles 87 to 93°]", "O1": "1 Mo at 1.87 Å and 3 Sr (1 at 2.44 and 2 at 2.81 Å)", "O2": "1 Mo at 1.95 Å, 1 Pd at 2.01 Å (Mo–O–Pd 144°) and 2 Sr at 2.55 and 2.57 Å"}, "shortest_distances_of_other_pairs_Å": {"Sr–Pd": 3.31, "Sr–Mo": 3.39, "Sr–Sr": 3.62, "Pd–Mo": 3.75}, "lowest_mixture_of_other_formulas": [{"formula": "SrMoO4", "space_group": "I4_1/a", "share_of_atoms": 0.6, "formation_energy_eV_per_atom": -2.772, "structure_is_from": "the Materials Project"}, {"formula": "Sr2PdO3", "space_group": "Immm", "share_of_atoms": 0.24, "formation_energy_eV_per_atom": -2.283, "structure_is_from": "the Materials Project"}, {"formula": "SrPd3O4", "space_group": "Pm-3n", "share_of_atoms": 0.16, "formation_energy_eV_per_atom": -1.309, "structure_is_from": "the Materials Project"}], "energy_above_that_mixture_meV_per_atom": 103}, "structure": {"cell": {"a": 10.469, "b": 5.418, "c": 5.2, "beta": 112.91}, "sites": [["Sr", "4i", 0.2329, 0, 0.7151], ["Pd", "2a", 0, 0, 0], ["Mo", "2d", 0, 0.5, 0.5], ["O", "4i", 0.3201, 0, 0.2248], ["O", "8j", 0.0637, 0.2497, 0.3089]], "relaxed_in": "r²SCAN", "before_relaxation": {"source": "a calculated one from the Alexandria database", "space_group": "C2/m", "cell": {"a": 10.714, "b": 5.487, "c": 5.235, "beta": 112.57}, "sites": [["Sr", "4i", 0.2338, 0, 0.7145], ["Pd", "2a", 0, 0, 0], ["Mo", "2d", 0, 0.5, 0.5], ["O", "4i", 0.3232, 0, 0.2211], ["O", "8j", 0.0674, 0.2489, 0.3117]]}}, "notes_on_the_results": {"notes": ["Through its 7 O, Sr shares edges with 4 Sr, 1 Pd and 3 Mo, and corners with 2 Sr, 2 Pd and 1 Mo. Through its 4 O, Pd shares edges with 2 Sr, and corners with 4 Sr and 4 Mo. Through its 6 O, Mo shares edges with 6 Sr, and corners with 2 Sr and 4 Pd.", "The formation energy is relative to fcc Sr (ferromagnetic in r²SCAN, unlike the real metal; the moments lower that metal by about 8 meV per Sr atom), fcc Pd (ferromagnetic in r²SCAN, unlike the real metal; the moments lower that metal by about 10 meV per Pd atom), bcc Mo and O₂ molecules.", "No moments survive from a start with parallel spins.", "The band gap is indirect, from a point near k = (0.02, 0.52, −0.5) to Γ. The least direct gap lies at the zone-boundary point k = (0.5, 0.5, −0.5). Here k is in the reciprocal axes of the conventional cell."]}, "run_times": {"relaxation_and_ground_state": ["The learned potential PET-MAD, first guess at the structure, which DFT may not use (10 atoms): 10 s on 4 vCPUs (Intel Xeon).", "r²SCAN single point, 2 runs (10 atoms): 9 s (72 k-points, spin-polarised) and 12 s (294 k-points) on 4 vCPUs (AMD EPYC).", "r²SCAN relaxation (10 atoms, 72 k-points, 6 steps): 14 s on 4 vCPUs (AMD EPYC).", "r²SCAN single point with band energies, 2 runs (10 atoms, 72 k-points): 9 s (bands at 28 k-points) and 17 s (bands at 142 k-points) on 4 vCPUs (AMD EPYC).", "Together these used 4.7 vCPU-minutes."]}}